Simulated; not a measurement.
{"formula": "Rb2ZnF5", "space_group": "P4/mmm", "property": "magnetic ground state among collinear orders", "method": {"name": "r²SCAN", "program": "dft", "known_error": "On insulators without a U in our tests, it told rightly whether a magnet has a net moment or is an antiferromagnet in 124 of 135, missed measured ordered moments by 0.4 μB on average, and gave an order to 9 of 22 that really have none. Its competing phases and elements may have used any of our builds. Put on one zero, their energies agreed within 0.13 meV per atom in nine of ten, but about one magnetic run in fifty ended in another state."}, "notes": ["The moments are spins alone, and a site's is that within a sphere whose radius is about 0.4 of its atom's shortest bond.", "A label such as F2 counts that element's sites, in the structure's order.", "By the formula's charges, its anions' p bands have holes, which r²SCAN tends to spread too far. A real crystal would probably trap those, on single anions or between two, and so have a wider gap."], "caution": "Some of these results are doubtful; see the notes after them.", "values": {"magnetic_order": "antiferromagnetic", "kind_of_order_is_decided_in_this_method": true, "net_moment_μB_per_formula_unit": 0.0, "site_moments_μB": {"Zn": [0.3, -0.3], "F2": [0.17, -0.17]}, "list_of_orders": [{"order": "the ground state's order (spins opposed in all of the Zn–Zn pairs at 4.08 Å and all at 6.01 Å)", "energy_meV_per_magnetic_atom": -1.9}, {"order": "spins opposed in none of the Zn–Zn pairs at 4.08 Å and all at 6.01 Å", "energy_meV_per_magnetic_atom": -1.4}, {"order": "spins opposed in all of the Zn–Zn pairs at 4.08 Å and half at 6.01 Å", "energy_meV_per_magnetic_atom": 0.0}, {"order": "parallel spins", "energy_meV_per_magnetic_atom": 0}]}, "structure": {"cell": {"a": 5.988, "c": 4.095}, "sites": [["Rb", "2e", 0, 0.5, 0.5], ["Zn", "1a", 0, 0, 0], ["F", "1b", 0, 0, 0.5], ["F", "4j", 0.2219, 0.2219, 0]], "relaxed_in": "r²SCAN", "starting_structure": "a calculated one from the Alexandria database"}, "ground_state": {"method": "r²SCAN", "program": "dft", "energy_above_hull_meV_per_atom": 0}, "notes_on_the_results": {"notes": ["By their coarse meshes of k-points, the list's energies can be several meV off.", "Spins are opposed in all of the Zn–Zn pairs at 4.09 Å. The spins form alternating (111) layers, 2.9 Å apart. The pairs that F bridges at over 140° are Zn–F–Zn at 4.09 Å (180°), all opposed.", "This is the lowest state found from 11 collinear starts. The list's distances and energies, per Zn, are from rougher runs with fewer k-points, on the structure relaxed from parallel spins. With the two compared states relaxed and with the full k-points, this state lies 3.2 meV per Zn below parallel spins. The list leaves out further states, from +0.2 up."]}}